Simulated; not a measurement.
{"molecule": "Mo(MeCp)(CO)(NO)", "what": "How carbonyl(methylcyclopentadienyl)(nitrosyl)molybdenum ionises, takes up an electron and breaks into ions, in the gas", "formula": "C7H7MoNO2", "ligands": {"MeCp": "methylcyclopentadienyl", "CO": "carbonyl", "NO": "nitrosyl"}, "about": "Each species is calculated as one molecule in vacuum, in its lowest form found. Molecules are chosen to fill series, and some have never been made.", "series": ["The ions of Mo(CO)(NO)X, in the gas", "The ions of Mo(MeCp)(CO)ₙ(NO), in the gas", "Ions by the loss of X from Mo(CO)(NO)X, in the gas", "Ions by the loss of MeCp from Mo(MeCp)(CO)ₙ(NO), in the gas", "Ions by the loss of CO from Mo(CO)(NO)X, in the gas", "Ions by the loss of NO from Mo(CO)(NO)X, in the gas", "Ions by the loss of NO from Mo(MeCp)(CO)ₙ(NO), in the gas"], "method": {"program": "PySCF 2.15.1, with density fitting. Our own code converges most of its orbitals, by direct minimisation, moves the atoms, and does some of its sums in a faster order.", "structures": "Relaxed in ωB97X-D3(BJ) and def2-TZVP (def2-SVP on C and H past 12 atoms), with core potentials beyond Kr, and with diffuse s and p functions for an anion. Differences of its forces gave the harmonic vibrations. Hirshfeld's charges and spins rest on spherical, spin-restricted Hartree–Fock atoms in their ground configurations, with fractional fillings.", "search": "A neutral's shapes, conformers and spins were searched with the learned potential OrbMol-v2, and then with DFT. Each ion was relaxed in its likely spins, first in def2-SVP, from the neutral's structure, from forms that the potential proposed and, with up to 8 atoms, from stretched and bent ones. It's the lowest form that any start reached, even if its bonds changed. Other isomers weren't searched for, and may lie lower.", "energies": "Differences of single points on those structures, with all electrons and scalar relativity (X2C), in x2c-TZVPPall with diffuse s, p and d functions (on H, x2c-TZVPall with a diffuse s). Each electronic state is the lowest found in ωB97X-D3(BJ), and the other methods start from it. Open shells are unrestricted, and so is a singlet where that was found to lower it. The main method is ωB97M-V, whose VV10 term is added after convergence, and B2GP-PLYP is a double hybrid. Each species has the spin that is lowest in ωB97M-V, unless all three other functionals put another lower. PBE0, and r²SCAN more so, tend to spread a hole or an extra electron too widely, which makes such ions too stable. An anion counts only if it holds its electron, in ωB97M-V and at its own structure, since the energy of one that doesn't depends on the basis.", "shared_terms": "Every method's value includes the same spin–orbit shift, from two-component X2C with Boettger's screening, in a split-valence basis, with 30% exact and 70% non-collinear Slater exchange, whose spin part is scaled where a transition metal's spin would otherwise change. In tests that scaling itself lowered a state by up to 0.14 eV (2% of an ionisation energy), and which states had it isn't recorded. The shift can also miss much of a degenerate level's lowering, which matters most in small radicals of heavy metals. Adiabatic values and thresholds are for 0 K, with the same unscaled zero-point energies. Vertical ones have none. An affinity is positive where the anion lies below the neutral.", "neutrals_whose_search_was_refined_in_PBE0-D3(BJ)_in_dft": ["Mo(MeCp)(CO)(NO)", "MeCp", "CO", "NO"]}, "checks_against_measurements": ["On 24 measured vertical ionisation energies of transition metals' compounds (d⁰ and d¹⁰ halides and oxides, metallocenes and two carbonyls), ωB97M-V is off by a mean of 0.22 eV (2.3%), which passes the limit of 5% that was set beforehand, as do its trends. It had no case like this one, so this counts as unchecked.", "On 23 measured adiabatic ionisation energies of transition metals' compounds (small oxides, carbonyls, Cp compounds and three monofluorides), ωB97M-V is off by a mean of 0.22 eV (2.9%), which passes the limit of 5% that was set beforehand, as do its trends. It had no case like this one, so this counts as unchecked.", "On 36 measured adiabatic electron affinities of transition metals' compounds (mostly oxides and carbonyls, with only two halides), ωB97M-V is off by a mean of 0.20 eV (9.8%), which passes the limit of 12% that was set beforehand, as do its trends. It had no case like this one, so this counts as unchecked.", "On 14 measured vertical detachment energies (two thirds of them of metal halides' closed-shell anions), ωB97M-V is off by a mean of 0.13 eV (2.7%), but that is too few to judge. It gave no value for 1 more. Its mean signed error is -2.0%, and its largest is 0.22 eV. Its differences between related molecules are 17% off, and 5 of the 5 that are clearly not zero have the right sign. The other methods' mean errors are PBE0-D3(BJ) 11.1% on 14, r²SCAN-D4 15.0% on 14, B2GP-PLYP-D3(BJ) 5.4% on 14, CCSD(T) 1.2% on 14.", "On 16 measured thresholds of dissociative ionisation (of halomethanes, three hydrides and three carbonyls), ωB97M-V is off by a mean of 0.25 eV (2.1%), which passes the limit of 3% that was set beforehand, as do its trends. It had no case like this one, so this counts as unchecked.", "Vertical affinities and the other thresholds have no check of their own."], "check_of_the_search": "120 of these molecules, of up to 25 atoms, were drawn at random and calculated again from other starts, with twice the search. Of 63 main-group ones, 59 kept their ionisation energies and adiabatic affinity within 0.05 eV (about 0.5% of an ionisation energy), and in 1 a value changed by over 0.2 eV or only one search found the ion. Of 57 with a transition metal, 54 kept their ionisation energies and adiabatic affinity within 0.05 eV (about 0.5% of an ionisation energy), and in none a value changed by over 0.2 eV or only one search found the ion.", "check_in_a_second_code": "Psi4 1.11 repeated ωB97M-V's single points for 56 small molecules drawn at random, from its own first guess and with no search for the electronic state. Of 99 adiabatic ionisation energies and affinities, 88 agree within 0.02 eV (about 0.2% of an ionisation energy, or 1% of an affinity), and 9 differ by over 0.1 eV. In 8 of those Psi4's total energies are the higher, as they would be if it stopped in a higher state. The median difference is 0.3 meV. ", "doubts": ["Some of these results are doubtful; see the notes after them."], "ionisation": {"vertical_ionisation_energy": {"eV": {"ωB97M-V": 7.08, "PBE0-D3(BJ)": 7.07, "r²SCAN-D4": 7.06, "B2GP-PLYP-D3(BJ)": 7.98}, "agreement": "They agree on its sign, and span 0.92 eV (13% of ωB97M-V's).", "of_which_eV": {"spin–orbit": 0.0}}, "adiabatic_ionisation_energy": {"eV": {"ωB97M-V": 6.92, "PBE0-D3(BJ)": 6.95, "r²SCAN-D4": 7.0, "B2GP-PLYP-D3(BJ)": 7.87}, "agreement": "They agree on its sign, and span 0.95 eV (14% of ωB97M-V's).", "of_which_eV": {"zero-point": 0.06, "spin–orbit": 0.0}}, "the_ion's_relaxation_from_the_neutral's_structure_in_ωB97M-V_eV": -0.22, "the_orbital_that_is_emptied_in_ωB97M-V": {"percent_on": {"Mo 4d": 70, "C 2p": 17, "O 2p": 9}, "rms_radius_Å": 1.7, "without_that_electron_it_is_a": "doublet"}}, "attachment": {"vertical_electron_affinity": {"eV": {"ωB97M-V": 1.09, "PBE0-D3(BJ)": 1.14, "r²SCAN-D4": 1.18, "B2GP-PLYP-D3(BJ)": 0.6}, "agreement": "They agree on its sign, and span 0.58 eV (53% of ωB97M-V's).", "of_which_eV": {"spin–orbit": 0.0}}, "adiabatic_electron_affinity": {"eV": {"ωB97M-V": 1.45, "PBE0-D3(BJ)": 1.49, "r²SCAN-D4": 1.49, "B2GP-PLYP-D3(BJ)": 0.96}, "agreement": "They agree on its sign, and span 0.53 eV (37% of ωB97M-V's).", "of_which_eV": {"zero-point": 0.07, "spin–orbit": 0.0}}, "anion's_vertical_detachment_energy": {"eV": {"ωB97M-V": 2.0, "PBE0-D3(BJ)": 1.99, "r²SCAN-D4": 1.96, "B2GP-PLYP-D3(BJ)": 2.32}, "agreement": "They agree on its sign, and span 0.36 eV (18% of ωB97M-V's).", "of_which_eV": {"spin–orbit": 0.0}}, "the_ion's_relaxation_from_the_neutral's_structure_in_ωB97M-V_eV": -0.3, "the_extra_electron's_orbital_in_the_relaxed_anion_in_ωB97M-V": {"percent_on": {"Mo 4d": 58, "C 2p": 23, "O 2p": 15}, "rms_radius_Å": 1.7, "without_that_electron_it_is_a": "triplet"}}, "breaking": {"a_threshold_is": "The least energy that an electron has to bring, for two parts at rest in their lowest forms. An ion can appear later than that, since no barrier or rate of breaking is calculated, and attachment happens only at the molecule's resonances, which aren't calculated either. A negative threshold means that the step gives out energy. To break a bond into neutrals or an ion pair, an electron usually has to excite the molecule first, which can take several eV more than the energy given. Only the breaks that are listed were calculated, and another, such as one within a ligand or the loss of H2 or HX, may need less.", "breaks": [{"parts": [{"species": "Mo(CO)(NO)", "name": "carbonyl(nitrosyl)molybdenum", "spins": {"Mo(CO)(NO)": "doublet", "Mo(CO)(NO)⁺": "triplet", "Mo(CO)(NO)⁻": "singlet"}, "in_ωB97M-V_eV": {"adiabatic ionisation energy": 6.89, "adiabatic electron affinity": 1.17}}, {"species": "MeCp", "name": "methylcyclopentadienyl radical", "spins": {"MeCp": "doublet", "MeCp⁺": "triplet", "MeCp⁻": "singlet"}, "in_ωB97M-V_eV": {"adiabatic ionisation energy": 8.0, "adiabatic electron affinity": 1.6}}], "thresholds": [{"bond dissociation energy at 0 K": "Mo(MeCp)(CO)(NO) → Mo(CO)(NO) + MeCp", "eV": {"ωB97M-V": 4.56, "PBE0-D3(BJ)": 4.39, "r²SCAN-D4": 4.28, "B2GP-PLYP-D3(BJ)": 5.65}, "agreement": "They agree on its sign, and span 1.37 eV (30% of ωB97M-V's).", "of_which_eV": {"zero-point": -0.17, "spin–orbit": 0.01}}, {"dissociative ionisation": "e⁻ + Mo(MeCp)(CO)(NO) → Mo(CO)(NO)⁺ + MeCp + 2 e⁻", "eV": {"ωB97M-V": 11.45, "PBE0-D3(BJ)": 11.55, "r²SCAN-D4": 11.59, "B2GP-PLYP-D3(BJ)": 12.84}, "agreement": "They agree on its sign, and span 1.39 eV (12% of ωB97M-V's).", "of_which_eV": {"zero-point": -0.18, "spin–orbit": 0.0}, "dissociation_energy_of_Mo(MeCp)(CO)(NO)⁺_into_these_in_ωB97M-V_eV": 4.53}, {"dissociative ionisation": "e⁻ + Mo(MeCp)(CO)(NO) → Mo(CO)(NO) + MeCp⁺ + 2 e⁻", "eV": {"ωB97M-V": 12.56, "PBE0-D3(BJ)": 12.29, "r²SCAN-D4": 12.12, "B2GP-PLYP-D3(BJ)": 13.53}, "agreement": "They agree on its sign, and span 1.41 eV (11% of ωB97M-V's).", "of_which_eV": {"zero-point": -0.14, "spin–orbit": 0.01}, "dissociation_energy_of_Mo(MeCp)(CO)(NO)⁺_into_these_in_ωB97M-V_eV": 5.64}, {"dissociative attachment": "e⁻ + Mo(MeCp)(CO)(NO) → Mo(CO)(NO)⁻ + MeCp", "eV": {"ωB97M-V": 3.39, "PBE0-D3(BJ)": 3.18, "r²SCAN-D4": 3.02, "B2GP-PLYP-D3(BJ)": 3.7}, "agreement": "They agree on its sign, and span 0.68 eV (20% of ωB97M-V's).", "of_which_eV": {"zero-point": -0.19, "spin–orbit": 0.0}, "dissociation_energy_of_Mo(MeCp)(CO)(NO)⁻_into_these_in_ωB97M-V_eV": 4.84}, {"dissociative attachment": "e⁻ + Mo(MeCp)(CO)(NO) → Mo(CO)(NO) + MeCp⁻", "eV": {"ωB97M-V": 2.96, "PBE0-D3(BJ)": 2.85, "r²SCAN-D4": 2.78, "B2GP-PLYP-D3(BJ)": 3.99}, "agreement": "They agree on its sign, and span 1.21 eV (41% of ωB97M-V's).", "of_which_eV": {"zero-point": -0.19, "spin–orbit": 0.01}, "dissociation_energy_of_Mo(MeCp)(CO)(NO)⁻_into_these_in_ωB97M-V_eV": 4.41}, {"ion pair": "e⁻ + Mo(MeCp)(CO)(NO) → Mo(CO)(NO)⁺ + MeCp⁻ + e⁻", "eV": {"ωB97M-V": 9.85, "PBE0-D3(BJ)": 10.0, "r²SCAN-D4": 10.09, "B2GP-PLYP-D3(BJ)": 11.18}, "agreement": "They agree on its sign, and span 1.33 eV (14% of ωB97M-V's).", "of_which_eV": {"zero-point": -0.19, "spin–orbit": 0.0}}]}, {"parts": [{"species": "Mo(MeCp)(NO)", "name": "(methylcyclopentadienyl)(nitrosyl)molybdenum", "spins": {"Mo(MeCp)(NO)": "triplet", "Mo(MeCp)(NO)⁺": "doublet", "Mo(MeCp)(NO)⁻": "quartet"}, "in_ωB97M-V_eV": {"adiabatic ionisation energy": 6.26, "adiabatic electron affinity": 1.26}}, {"species": "CO", "name": "carbon monoxide", "spins": {"CO": "singlet", "CO⁺": "doublet"}, "in_ωB97M-V_eV": {"adiabatic ionisation energy": 14.21}, "notes": ["No form of CO⁻ was found that holds its electron and lies less than 1 eV above CO, in ωB97X-D3(BJ) and without zero-point energy."]}], "thresholds": [{"bond dissociation energy at 0 K": "Mo(MeCp)(CO)(NO) → Mo(MeCp)(NO) + CO", "eV": {"ωB97M-V": 1.94, "PBE0-D3(BJ)": 2.19, "r²SCAN-D4": 2.36, "B2GP-PLYP-D3(BJ)": 3.2}, "agreement": "They agree on its sign, and span 1.26 eV (65% of ωB97M-V's).", "of_which_eV": {"zero-point": -0.12, "spin–orbit": 0.0}}, {"dissociative ionisation": "e⁻ + Mo(MeCp)(CO)(NO) → Mo(MeCp)(NO)⁺ + CO + 2 e⁻", "eV": {"ωB97M-V": 8.2, "PBE0-D3(BJ)": 8.44, "r²SCAN-D4": 8.6, "B2GP-PLYP-D3(BJ)": 9.43}, "agreement": "They agree on its sign, and span 1.23 eV (15% of ωB97M-V's).", "of_which_eV": {"zero-point": -0.09, "spin–orbit": 0.0}, "dissociation_energy_of_Mo(MeCp)(CO)(NO)⁺_into_these_in_ωB97M-V_eV": 1.28}, {"dissociative ionisation": "e⁻ + Mo(MeCp)(CO)(NO) → Mo(MeCp)(NO) + CO⁺ + 2 e⁻", "eV": {"ωB97M-V": 16.15, "PBE0-D3(BJ)": 16.17, "r²SCAN-D4": 16.2, "B2GP-PLYP-D3(BJ)": 17.22}, "agreement": "They agree on its sign, and span 1.07 eV (7% of ωB97M-V's).", "of_which_eV": {"zero-point": -0.12, "spin–orbit": 0.0}, "dissociation_energy_of_Mo(MeCp)(CO)(NO)⁺_into_these_in_ωB97M-V_eV": 9.23}, {"dissociative attachment": "e⁻ + Mo(MeCp)(CO)(NO) → Mo(MeCp)(NO)⁻ + CO", "eV": {"ωB97M-V": 0.67, "PBE0-D3(BJ)": 0.97, "r²SCAN-D4": 1.08, "B2GP-PLYP-D3(BJ)": 1.82}, "agreement": "They agree on its sign, and span 1.15 eV (172% of ωB97M-V's).", "of_which_eV": {"zero-point": -0.18, "spin–orbit": 0.0}, "dissociation_energy_of_Mo(MeCp)(CO)(NO)⁻_into_these_in_ωB97M-V_eV": 2.12}, {"ion pair": "e⁻ + Mo(MeCp)(CO)(NO) → Mo(MeCp)(NO)⁻ + CO⁺ + e⁻", "eV": {"ωB97M-V": 14.89, "PBE0-D3(BJ)": 14.94, "r²SCAN-D4": 14.91, "B2GP-PLYP-D3(BJ)": 15.84}, "agreement": "They agree on its sign, and span 0.95 eV (6% of ωB97M-V's).", "of_which_eV": {"zero-point": -0.18, "spin–orbit": 0.0}}]}, {"parts": [{"species": "Mo(MeCp)(CO)", "name": "carbonyl(methylcyclopentadienyl)molybdenum", "spins": {"Mo(MeCp)(CO)": "doublet", "Mo(MeCp)(CO)⁺": "triplet", "Mo(MeCp)(CO)⁻": "triplet"}, "in_ωB97M-V_eV": {"adiabatic ionisation energy": 6.21, "adiabatic electron affinity": 0.65}}, {"species": "NO", "name": "nitric oxide", "spins": {"NO": "doublet", "NO⁺": "singlet", "NO⁻": "triplet"}, "in_ωB97M-V_eV": {"adiabatic ionisation energy": 9.35, "adiabatic electron affinity": 0.11}}], "thresholds": [{"bond dissociation energy at 0 K": "Mo(MeCp)(CO)(NO) → Mo(MeCp)(CO) + NO", "eV": {"ωB97M-V": 3.02, "PBE0-D3(BJ)": 3.35, "r²SCAN-D4": 3.75, "B2GP-PLYP-D3(BJ)": 3.93}, "agreement": "They agree on its sign, and span 0.91 eV (30% of ωB97M-V's).", "of_which_eV": {"zero-point": -0.12, "spin–orbit": -0.01}}, {"dissociative ionisation": "e⁻ + Mo(MeCp)(CO)(NO) → Mo(MeCp)(CO)⁺ + NO + 2 e⁻", "eV": {"ωB97M-V": 9.23, "PBE0-D3(BJ)": 9.59, "r²SCAN-D4": 10.03, "B2GP-PLYP-D3(BJ)": 10.26}, "agreement": "They agree on its sign, and span 1.03 eV (11% of ωB97M-V's).", "of_which_eV": {"zero-point": -0.12, "spin–orbit": 0.0}, "dissociation_energy_of_Mo(MeCp)(CO)(NO)⁺_into_these_in_ωB97M-V_eV": 2.32}, {"dissociative ionisation": "e⁻ + Mo(MeCp)(CO)(NO) → Mo(MeCp)(CO) + NO⁺ + 2 e⁻", "eV": {"ωB97M-V": 12.37, "PBE0-D3(BJ)": 12.92, "r²SCAN-D4": 13.34, "B2GP-PLYP-D3(BJ)": 13.27}, "agreement": "They agree on its sign, and span 0.97 eV (8% of ωB97M-V's).", "of_which_eV": {"zero-point": -0.09, "spin–orbit": -0.01}, "dissociation_energy_of_Mo(MeCp)(CO)(NO)⁺_into_these_in_ωB97M-V_eV": 5.45}, {"dissociative attachment": "e⁻ + Mo(MeCp)(CO)(NO) → Mo(MeCp)(CO)⁻ + NO", "eV": {"ωB97M-V": 2.38, "PBE0-D3(BJ)": 2.6, "r²SCAN-D4": 2.87, "B2GP-PLYP-D3(BJ)": 3.28}, "agreement": "They agree on its sign, and span 0.90 eV (38% of ωB97M-V's).", "of_which_eV": {"zero-point": -0.18, "spin–orbit": -0.03}, "dissociation_energy_of_Mo(MeCp)(CO)(NO)⁻_into_these_in_ωB97M-V_eV": 3.83}, {"dissociative attachment": "e⁻ + Mo(MeCp)(CO)(NO) → Mo(MeCp)(CO) + NO⁻", "eV": {"ωB97M-V": 2.91, "PBE0-D3(BJ)": 3.15, "r²SCAN-D4": 3.45, "B2GP-PLYP-D3(BJ)": 3.87}, "agreement": "They agree on its sign, and span 0.96 eV (33% of ωB97M-V's).", "of_which_eV": {"zero-point": -0.15, "spin–orbit": -0.01}, "dissociation_energy_of_Mo(MeCp)(CO)(NO)⁻_into_these_in_ωB97M-V_eV": 4.37}, {"ion pair": "e⁻ + Mo(MeCp)(CO)(NO) → Mo(MeCp)(CO)⁺ + NO⁻ + e⁻", "eV": {"ωB97M-V": 9.13, "PBE0-D3(BJ)": 9.39, "r²SCAN-D4": 9.73, "B2GP-PLYP-D3(BJ)": 10.2}, "agreement": "They agree on its sign, and span 1.07 eV (12% of ωB97M-V's).", "of_which_eV": {"zero-point": -0.15, "spin–orbit": 0.0}}]}], "notes": ["In ωB97M-V the lowest dissociative ionisation here is e⁻ + Mo(MeCp)(CO)(NO) → Mo(MeCp)(NO)⁺ + CO + 2 e⁻, at 8.20 eV. It's the lowest in the other methods too.", "In ωB97M-V the lowest dissociative attachment here is e⁻ + Mo(MeCp)(CO)(NO) → Mo(MeCp)(NO)⁻ + CO, at 0.67 eV. It's the lowest in the other methods too."]}, "structures": [{"species": "Mo(MeCp)(CO)(NO)", "spin": "singlet", "spins_relaxed": ["singlet", "triplet"], "electronic_energies_of_other_low_spins_over_this_one_eV": {"triplet": {"ωB97M-V": 0.23, "PBE0-D3(BJ)": 0.22, "r²SCAN-D4": 0.26, "B2GP-PLYP-D3(BJ)": 1.17}}, "in_ωB97X-D3(BJ)": {"parts": [{"part": "Mo", "count": 1, "Hirshfeld_charge_e": 0.43}, {"part": "MeCp", "count": 1, "distances_Å": {"Mo–C": [2.249, 2.269, 2.342, 2.353, 2.387]}, "Hirshfeld_charge_e": -0.03}, {"part": "CO", "count": 1, "distances_Å": {"Mo–C": 1.972}, "Hirshfeld_charge_e": -0.14}, {"part": "NO", "count": 1, "distances_Å": {"Mo–N": 1.773}, "Hirshfeld_charge_e": -0.26}], "angles_degrees": {"C–Mo–MeCp": [120], "C–Mo–N": [92], "MeCp–Mo–N": [123]}, "zero_point_energy_eV": 3.534, "atoms_Å": "Mo 0.000 0.000 0.000; C 1.276 1.389 -1.407; C 1.252 1.891 -0.062; C 2.445 2.108 0.823; C -0.102 2.233 0.251; C -0.909 1.956 -0.911; C -0.053 1.432 -1.909; H 2.163 1.068 -1.952; H 2.885 3.100 0.632; H 2.160 2.056 1.884; H 3.218 1.348 0.643; H -0.441 2.708 1.170; H -1.980 2.135 -1.008; H -0.367 1.089 -2.897; C -1.424 -0.244 1.342; O -2.209 -0.246 2.185; N 1.194 -0.813 1.028; O 2.062 -1.187 1.726"}}, {"species": "Mo(MeCp)(CO)(NO)⁺", "spin": "doublet", "⟨S²⟩_in_ωB97M-V": 0.84, "spins_relaxed": ["doublet", "quartet"], "starts_relaxed": {"by the learned potential": 52, "by DFT": 6}, "in_ωB97X-D3(BJ)": {"parts": [{"part": "Mo", "count": 1, "Hirshfeld_charge_e": 0.61, "Hirshfeld_spin": 1.11}, {"part": "MeCp", "count": 1, "distances_Å": {"Mo–C": [2.264, 2.316, 2.39, 2.424, 2.448]}, "Hirshfeld_charge_e": 0.31, "Hirshfeld_spin": 0.09}, {"part": "CO", "count": 1, "distances_Å": {"Mo–C": 2.102}, "Hirshfeld_charge_e": 0.13, "Hirshfeld_spin": 0.13}, {"part": "NO", "count": 1, "distances_Å": {"Mo–N": 1.794}, "Hirshfeld_charge_e": -0.06, "Hirshfeld_spin": -0.32}], "angles_degrees": {"C–Mo–MeCp": [117], "C–Mo–N": [90], "MeCp–Mo–N": [122]}, "zero_point_energy_eV": 3.593, "atoms_Å": "Mo 0.000 0.000 0.000; C 0.520 1.182 -1.860; C 1.819 0.999 -1.253; C 2.737 2.090 -0.788; C 2.075 -0.396 -1.237; C 0.987 -1.070 -1.895; C 0.048 -0.097 -2.314; H 0.053 2.144 -2.075; H 3.389 2.381 -1.627; H 3.382 1.757 0.037; H 2.181 2.986 -0.478; H 2.967 -0.873 -0.826; H 0.911 -2.146 -2.062; H -0.872 -0.281 -2.871; C 0.268 1.530 1.416; O 0.416 2.422 2.090; N -1.774 0.270 0.031; O -2.891 0.500 -0.109"}}, {"species": "Mo(MeCp)(CO)(NO)⁻", "spin": "doublet", "⟨S²⟩_in_ωB97M-V": 0.77, "spins_relaxed": ["doublet", "quartet"], "starts_relaxed": {"by the learned potential": 28, "by DFT": 4}, "in_ωB97X-D3(BJ)": {"parts": [{"part": "Mo", "count": 1, "Hirshfeld_charge_e": 0.27, "Hirshfeld_spin": 0.97}, {"part": "MeCp", "count": 1, "distances_Å": {"Mo–C": [2.366, 2.384, 2.392, 2.408, 2.411]}, "Hirshfeld_charge_e": -0.42, "Hirshfeld_spin": 0.14}, {"part": "CO", "count": 1, "distances_Å": {"Mo–C": 1.934}, "Hirshfeld_charge_e": -0.35, "Hirshfeld_spin": 0.02}, {"part": "NO", "count": 1, "distances_Å": {"Mo–N": 1.778}, "Hirshfeld_charge_e": -0.5, "Hirshfeld_spin": -0.12}], "angles_degrees": {"C–Mo–MeCp": [123], "C–Mo–N": [91], "MeCp–Mo–N": [146]}, "zero_point_energy_eV": 3.468, "atoms_Å": "Mo 0.000 0.000 0.000; C -0.625 2.328 0.053; C -0.970 1.827 -1.233; C -2.348 1.778 -1.834; C 0.243 1.439 -1.885; C 1.329 1.689 -0.989; C 0.791 2.247 0.208; H -1.333 2.698 0.796; H -2.548 2.671 -2.454; H -2.469 0.888 -2.470; H -3.115 1.727 -1.047; H 0.318 1.034 -2.894; H 2.384 1.503 -1.192; H 1.358 2.547 1.090; C -1.255 -1.309 -0.673; O -2.038 -2.056 -1.132; N 0.620 -1.176 1.181; O 1.023 -1.999 1.970"}}], "notes_on_the_results": {"doubts": ["ωB97M-V lies 0.55 eV outside the other functionals' range for e⁻ + Mo(MeCp)(CO)(NO) → Mo(MeCp)(CO) + NO⁺ + 2 e⁻ (and over 0.3 eV for 2 more thresholds), so the main value is unsure. In smaller compounds of transition metals where it did so, CCSD(T) usually lay towards the others.", "The double hybrid lies 1.24 eV outside the other functionals' range for e⁻ + Mo(MeCp)(CO)(NO) → Mo(CO)(NO)⁺ + MeCp + 2 e⁻ (and over 0.6 eV for the adiabatic ionisation energy, the vertical ionisation energy and 9 more thresholds). Either side may be wrong, as where one determinant describes a species badly.", "In the reference determinant of B2GP-PLYP-D3(BJ), Mo(MeCp)(CO)(NO)⁺ is a mixture of spins (⟨S²⟩ is 1.54, against 0.75 for a pure doublet), which makes B2GP-PLYP-D3(BJ) less sure.", "In the reference determinant of B2GP-PLYP-D3(BJ), Mo(MeCp)(CO)(NO)⁻ is a mixture of spins (⟨S²⟩ is 1.12, against 0.75 for a pure doublet), which makes B2GP-PLYP-D3(BJ) less sure.", "The quartet of Mo(CO)(NO) lies too close to its doublet to be sure of its spin.", "In the reference determinant of B2GP-PLYP-D3(BJ), Mo(CO)(NO) is a mixture of spins (⟨S²⟩ is 1.58, against 0.75 for a pure doublet), which makes B2GP-PLYP-D3(BJ) less sure.", "In ωB97M-V, Mo(CO)(NO)⁺ is a mixture of spins (⟨S²⟩ is 2.25, against 2.00 for a pure triplet), and no energy is corrected for that.", "In ωB97M-V, Mo(CO)(NO)⁻ is a mixture of spins (⟨S²⟩ is 0.69, against 0.00 for a pure singlet), and no energy is corrected for that.", "The methods disagree on the spin of MeCp⁺: the singlet is lower in ωB97M-V, by up to 0.04 eV. The relaxed MeCp⁺ is taken as the triplet in every method.", "The methods disagree on the spin of Mo(MeCp)(NO): the singlet is lower in B2GP-PLYP-D3(BJ), by up to 0.90 eV. The relaxed Mo(MeCp)(NO) is taken as the triplet in every method.", "In the reference determinant of B2GP-PLYP-D3(BJ), Mo(MeCp)(NO) is a mixture of spins (⟨S²⟩ is 2.84, against 2.00 for a pure triplet), which makes B2GP-PLYP-D3(BJ) less sure.", "In ωB97M-V, Mo(MeCp)(NO)⁺ is a mixture of spins (⟨S²⟩ is 1.20, against 0.75 for a pure doublet), and no energy is corrected for that.", "In the reference determinant of B2GP-PLYP-D3(BJ), Mo(MeCp)(NO)⁻ is a mixture of spins (⟨S²⟩ is 4.37, against 3.75 for a pure quartet), which makes B2GP-PLYP-D3(BJ) less sure.", "The sextet of Mo(MeCp)(CO) lies too close to its doublet to be sure of its spin.", "In the reference determinant of B2GP-PLYP-D3(BJ), Mo(MeCp)(CO) is a mixture of spins (⟨S²⟩ is 0.92, against 0.75 for a pure doublet), which makes B2GP-PLYP-D3(BJ) less sure.", "The methods disagree on the spin of Mo(MeCp)(CO)⁻: the quintet is lower in ωB97M-V, by up to 0.09 eV. The relaxed Mo(MeCp)(CO)⁻ is taken as the triplet in every method.", "The methods disagree on the spin of Mo(MeCp)(CO)⁻: the singlet is lower in B2GP-PLYP-D3(BJ), by up to 0.07 eV. The relaxed Mo(MeCp)(CO)⁻ is taken as the triplet in every method.", "In the reference determinant of B2GP-PLYP-D3(BJ), Mo(MeCp)(CO)⁻ is a mixture of spins (⟨S²⟩ is 2.29, against 2.00 for a pure triplet), which makes B2GP-PLYP-D3(BJ) less sure.", "In B2GP-PLYP-D3(BJ), Mo(MeCp)(CO)⁻ slid away from the electronic state that it started in.", "In the reference determinant of B2GP-PLYP-D3(BJ), Mo(MeCp)(CO)(NO)⁺ at the neutral's structure is a mixture of spins (⟨S²⟩ is 1.54, against 0.75 for a pure doublet), which makes B2GP-PLYP-D3(BJ) less sure.", "In the reference determinant of B2GP-PLYP-D3(BJ), Mo(MeCp)(CO)(NO)⁻ at the neutral's structure is a mixture of spins (⟨S²⟩ is 1.14, against 0.75 for a pure doublet), which makes B2GP-PLYP-D3(BJ) less sure.", "In the reference determinant of B2GP-PLYP-D3(BJ), Mo(MeCp)(CO)(NO) at the anion's structure is a mixture of spins (⟨S²⟩ is 2.54, against 2.00 for a pure triplet), which makes B2GP-PLYP-D3(BJ) less sure."]}, "run_times": ["ωB97X-D3(BJ) relaxations of a neutral species, with its vibrations, and its single points in four functionals and with spin–orbit coupling, and its ions at that structure, its Hartree–Fock orbitals and its dipole in small fields, in PySCF (18 atoms): 1,798 s on 16 vCPUs (AMD EPYC).", "search over the ions' shapes, conformers and spins, with the learned potential OrbMol-v2, 5 runs (5 to 18 atoms): 40 to 223 s each on 4 vCPUs (AMD EPYC, Intel Xeon).", "ωB97X-D3(BJ) relaxations of a cation, with its vibrations, and its single points in four functionals and with spin–orbit coupling, in PySCF (18 atoms): 2,349 s on 16 vCPUs (Intel Xeon).", "ωB97X-D3(BJ) relaxations of an anion, with its vibrations, and its single points in four functionals and with spin–orbit coupling, in PySCF (18 atoms): 2,467 s on 16 vCPUs (AMD EPYC).", "search over shapes, conformers and spins, with the learned potential OrbMol-v2, 3 runs (5 to 16 atoms): 37 to 156 s each on 4 vCPUs (AMD EPYC).", "ωB97X-D3(BJ) relaxations of a neutral species, with its vibrations, and its single points in four functionals and with spin–orbit coupling, and its ions at that structure, its Hartree–Fock orbitals and its dipole in small fields, in PySCF, 4 runs (2 to 13 atoms): 21 to 1,356 s each on 4 vCPUs (AMD EPYC).", "ωB97X-D3(BJ) relaxations of a cation, with its vibrations, and its single points in four functionals and with spin–orbit coupling, in PySCF, 4 runs (2 to 13 atoms): 20 to 1,147 s each on 4 vCPUs (AMD EPYC, Intel Xeon).", "ωB97X-D3(BJ) relaxations of an anion, with its vibrations, and its single points in four functionals and with spin–orbit coupling, in PySCF, 3 runs (2 to 13 atoms): 55 to 1,839 s each on 4 vCPUs (AMD EPYC).", "ωB97X-D3(BJ) relaxations of a neutral species, with its vibrations, and its single points in four functionals and with spin–orbit coupling, and its ions at that structure, its Hartree–Fock orbitals and its dipole in small fields, in PySCF, 2 runs (16 atoms): 4,189 to 4,225 s each on 8 vCPUs (AMD EPYC, Intel Xeon).", "ωB97X-D3(BJ) relaxations of a cation, with its vibrations, and its single points in four functionals and with spin–orbit coupling, in PySCF, 2 runs (16 atoms): 1,673 to 2,167 s each on 8 vCPUs (AMD EPYC).", "ωB97X-D3(BJ) relaxations of an anion, with its vibrations, and its single points in four functionals and with spin–orbit coupling, in PySCF, 2 runs (16 atoms): 3,894 to 4,242 s each on 8 vCPUs (AMD EPYC, Intel Xeon).", "ωB97X-D3(BJ) relaxations of an anion, in PySCF (2 atoms): 14 s on 4 vCPUs (AMD EPYC)."]}